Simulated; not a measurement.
{"formula": "Pd9Ag2Au", "space_group": "P4/mmm", "property": "orbital make-up of the electronic states", "method": {"name": "r²SCAN, with Löwdin's projections of the states", "program": "our DFT code", "known_error": "In our tests on 61 crystals, our DFT code and VASP agreed within 0.05 eV on a centre and 1 point on a share nine times in ten, but another choice of orbitals often changes a share by 10 to 60% of itself, and typically moves a centre by 0.1 eV, or by 0.3 for an early metal's d and 0.7 for a metal's p."}, "notes": ["Our DFT code projects the states on free atoms' orbitals, made orthogonal by Löwdin's method, and our own script averages over energy, so counts and shares are approximate.", "A shell's centre is the mean energy of the middle 80% of its filled states, over all its element's atoms, and its marks are the means around their 10% and 90% points. Its count includes its share of the bonds, so a formally empty shell has one too.", "Energies are from the Fermi level, and states are counted down to −12 eV. A shell may have gaps between its marks, so its centre is a mean and needn't be a level. Weight in a distant band can pull a mark far out, and the centre too.", "Densities of states are of both spins, and are converged to about 5%, except beside narrow peaks and in dips. Those at the Fermi level are averaged over about 0.1 eV, so beside a steep edge they take in its tail.", "The rest of the states lies in shells that aren't named, such as most elements' outer s, or in no orbital, as between the atoms. Most metals' empty p shells aren't projected on, so their neighbours' counts and shares take in part of that weight.", "These states are calculated without spin–orbit coupling, which would split Au 5d.", "The remaining notes are on the crystal's structure and ground state.", "r²SCAN can give a metal moments that are too large, or that the real one lacks, and can choose the wrong order."], "structure": {"cell": {"a": 3.96, "c": 11.855}, "sites": [["Pd", "1a", 0, 0, 0], ["Pd", "2e", 0, 0.5, 0.5], ["Pd", "2g", 0, 0, 0.3338], ["Pd", "4i", 0, 0.5, 0.1674], ["Ag", "2h", 0.5, 0.5, 0.3338], ["Au", "1c", 0.5, 0.5, 0]], "relaxed_in": "r²SCAN", "starting_structure": "a calculated one from the Alexandria database"}, "values": {"filled_shells": {"Pd 4d": {"electrons_per_atom": 9.3, "centre_eV": -2.26, "lower_mark_eV": -4.6, "upper_mark_eV": -0.5}, "Ag 4d": {"electrons_per_atom": 9.8, "centre_eV": -4.2, "lower_mark_eV": -5.2, "upper_mark_eV": -1.8}, "Au 5d": {"electrons_per_atom": 9.7, "centre_eV": -3.97, "lower_mark_eV": -5.3, "upper_mark_eV": -1.1}}, "states_at_the_fermi_level_per_eV_per_atom": 1.12, "mean_states_per_eV_per_atom_in_ranges_from_the_fermi_level": {"−1.5 to 0 eV": 1.85, "−0.3 to 0 eV": 1.12, "0 to 0.3 eV": 0.77, "0 to 1.5 eV": 0.37}, "shares_at_the_fermi_level_percent": {"Pd 4d": 89, "Au 5d": 1, "Ag 4d": 1, "the rest": 9}, "states_at_the_fermi_level_per_eV_per_atom_of_its_element": {"Pd 4d": 1.33, "Ag 4d": 0.069, "Au 5d": 0.16}}, "ground_state": {"method": "r²SCAN", "program": "our DFT code", "energy_above_hull_meV_per_atom": 10, "magnetic_order": "ferromagnetic", "kind_of_order_is_decided_in_this_method": false}, "notes_on_the_results": {"notes": ["Within 1.5 eV of the Fermi level the density of states, per eV and atom and averaged over about 0.1 eV, is highest (2.44) at −0.70 eV. Within 1.5 eV of the Fermi level it is lowest (0.21) at +0.65 eV."]}, "run_times": {"this_property": ["Our DFT code, r²SCAN single point with density of states, 3 runs (12 atoms, 1,734-point k-mesh for the density of states, spin-polarised): from 56 s (243 k-points) to 88 s (980 k-points) on 16 vCPUs (AMD EPYC), summing to 3.4 min."]}}